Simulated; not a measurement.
{"formula": "YNiB4", "space_group": "I4/mmm", "property": "Bader charges", "method": {"name": "r²SCAN, with Bader's analysis of the density", "program": "our DFT code", "known_error": "In our tests on over 100 crystals, our DFT code's and VASP's mean charges of an element differed by 0.01 e in the median, and by about 0.3 e at most, in perchlorates, where our DFT code's match a calculation with all the electrons."}, "notes": ["Sites are numbered by element in the order of the structure's list, and are given only where an element's atoms differ by 0.05 e or more.", "A Bader charge is not an oxidation state: in a salt it's usually smaller, and in an alloy it also counts how the atoms share the space.", "Our own script averages the atoms' charges, and gives any maximum of the density on a bond between two like atoms of a non-metal or metalloid to those atoms.", "Electrons between the atoms, as in an electride, count as an atom's unless the density has a maximum there."], "values": {"mean_charges_e": {"Y": 1.86, "Ni": -0.12, "B": -0.44}, "charges_of_unlike_sites_e": {"B1": -0.37, "B2": -0.5}, "mean_basin_volumes_Å3": {"Y": 13.2, "Ni": 11.4, "B": 8.8}}, "structure": {"cell": {"a": 7.511, "c": 8.508}, "sites": [["Y", "4d", 0, 0.5, 0.25], ["Y", "4e", 0, 0, 0.2962], ["Ni", "8i", 0.2274, 0, 0], ["B", "16l", 0.2237, 0.3881, 0], ["B", "16m", 0.233, 0.233, 0.1524]], "relaxed_in": "r²SCAN", "starting_structure": "a calculated one from the Materials Project"}, "ground_state": {"method": "r²SCAN", "program": "our DFT code", "energy_above_hull_meV_per_atom": 0, "magnetic_order": "none"}, "run_times": {"this_property": ["Our DFT code, r²SCAN single point with Bader charges (24 atoms, 384 k-points): 12 s on 16 vCPUs (AMD EPYC)."]}}